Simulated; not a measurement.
{"guest": "Sc", "face": "Ru(10-15)", "about": "Sc in place of Ru, from the face inwards. That bears on whether it gathers at the face of a growing film of Ru, or is buried in it. The face was cut from the crystal with a = 2.71, c = 4.28 Å. It has narrow (0001) terraces, between steps of both close-packed sorts.", "method": "Plane-wave PAW DFT in VASP 6.6.1, with its usual datasets at 450 eV. rev-vdW-DF2 made the structures, from the proposals of the learned potential PET-MAD. RPBE, BEEF-vdW and r²SCAN+rVV10 are single points on those, with all lengths scaled to each one's own lattice. The face is an ideal one, in a small cell with no other defect, and energies are electronic unless they say otherwise. The slab is Ru78, 9.6 Å thick with its lowest 21 atoms held, in a cell of 1.01 nm² by 23.3 Å. Its k-mesh is 2×3 shifted for structures and 3×4 shifted for energies, which are extrapolated from a Gaussian smearing of 0.2 eV, and have a dipole correction. The slab's runs have no spin, and each state was tested for a magnet from one start in rev-vdW-DF2. Against rev-vdW-DF2's, lengths are +0.9% in RPBE, +0.8% in BEEF-vdW, -0.3% in r²SCAN+rVV10. The guest is counted from solid Sc, and the atom that it replaces from solid Ru.", "search": "One Ru atom was replaced in each of 4 of its planes. At each site, PET-MAD relaxed 32 starts up to 1.5 Å off the site, and DFT the lowest one or two that stayed within 2.4 Å of it and left the other atoms on theirs. Any structure in which whole planes of the film had slid was set aside, even if lower, since these values are for the unfaulted film. The guest may be lower between the atoms, on top of the face, or where a neighbour has filled the site, none of which is sought here, and nor is any barrier.", "known_errors": ["Our check against measurements, mostly quoted ones, had only lone atoms in pure metals, with no halogen and only two on a lattice site. It added the interstitials' zero-point energies. For the deepest H's energy against the enthalpy of solution in the bulk, in 14 cases (H), rev-vdW-DF2 was off by a mean 0.11 eV (24% of their mean size), and by 21% in the changes between them, which met our mark. The first figure is 42% in RPBE, 52% in BEEF-vdW and 23% in r²SCAN+rVV10. For the face's state against the deepest, beside the enthalpy of segregation, in 15 cases (C, S, Si and H), rev-vdW-DF2 was off by a mean 0.29 eV (23% of their mean size), and by 56% in the changes between them, which missed our mark. The first figure is 25% in RPBE, 25% in BEEF-vdW and 30% in r²SCAN+rVV10. Those on a lattice site were off by 0.70 eV (50%) and 0.75 eV (79%), against measurements that we had marked beforehand as weak.", "In random samples, the differences between a case's states and tops moved by a mean 0.01 eV (1% of their mean size) and at most 0.10 eV, in 174 cases, with two more k-points each way in rev-vdW-DF2. Lone atoms' formation energies then moved by a mean 0.01 eV (1% of their mean size) and at most 0.14 eV, in 171 cases. The Bader charges' grid wasn't tested.", "Our DFT code, a second code with its own datasets, differed on the energies between states and tops by a mean 0.02 eV (1% of their mean size) and at most 0.14 eV, in 122 cases, and in r²SCAN+rVV10 by a mean 0.02 eV (1% of their mean size) and at most 0.15 eV, in 122 cases. It didn't repeat the formation energies.", "On lattice sites, a larger slab moved those differences in rev-vdW-DF2 by a mean 0.11 eV (13% of their mean size) and at most 0.53 eV, in 18 cases, and the formation energies by a mean 0.09 eV (5% of their mean size) and at most 0.59 eV, in 20 cases.", "Between the atoms, a larger slab moved those differences in rev-vdW-DF2 by a mean 0.08 eV (4% of their mean size) and at most 0.37 eV, in 9 cases, and the formation energies by a mean 0.05 eV (4% of their mean size) and at most 0.20 eV, in 9 cases.", "With three times the starts, on the same potential, 1 of 119 states and 1 of 15 tops were new or over 0.05 eV lower."], "sites": [{"site_under_the_outermost_atoms_Å": 0.0, "the_guest_lies": "in the site", "formation_energy_eV": {"rev-vdW-DF2": -2.18, "RPBE": -1.87, "BEEF-vdW": -2.01, "r²SCAN+rVV10": -2.26, "range": "0.39 eV, 19% of their mean size", "signs": "agree"}, "energy_over_that_at_3.9_Å_eV": {"rev-vdW-DF2": -1.63, "RPBE": -1.43, "BEEF-vdW": -1.4, "r²SCAN+rVV10": -1.69, "range": "0.29 eV, 19% of their mean size", "signs": "agree"}, "in_rev-vdW-DF2": {"move_off_the_site_Å": 0.38, "height_over_the_clean_face's_outermost_atoms_Å": 0.34, "nearest_neighbours_Å": {"Ru": [2.76, 2.76, 2.8, 2.8, 2.86, 2.92, 2.93]}, "bader_charge_e": 1.34, "largest_move_of_a_film_atom_Å": 0.06, "it_and_its_neighbours_Å": "Sc 0.00 0.00 0.34; Ru -1.52 1.20 -1.62; Ru -1.23 -1.51 -1.62; Ru 0.49 -2.73 0.00; Ru -0.11 2.77 0.00; Ru 0.84 0.09 -2.39; Ru 2.47 -1.12 -0.75; Ru 2.18 1.62 -0.75"}}, {"site_under_the_outermost_atoms_Å": 0.8, "the_guest_lies": "in the site", "formation_energy_eV": {"rev-vdW-DF2": -1.9, "RPBE": -1.67, "BEEF-vdW": -1.79, "r²SCAN+rVV10": -1.98, "range": "0.31 eV, 17% of their mean size", "signs": "agree"}, "energy_over_that_at_3.9_Å_eV": {"rev-vdW-DF2": -1.35, "RPBE": -1.22, "BEEF-vdW": -1.18, "r²SCAN+rVV10": -1.41, "range": "0.23 eV, 18% of their mean size", "signs": "agree"}, "in_rev-vdW-DF2": {"move_off_the_site_Å": 0.55, "height_over_the_clean_face's_outermost_atoms_Å": -0.25, "nearest_neighbours_Å": {"Ru": [2.73, 2.73, 2.77, 2.77, 2.83, 2.83, 2.98, 3.02, 3.02]}, "bader_charge_e": 1.39, "largest_move_of_a_film_atom_Å": 0.07, "it_and_its_neighbours_Å": "Sc 0.00 0.00 -0.25; Ru -2.49 1.09 -0.01; Ru -2.20 -1.61 -0.01; Ru 2.18 -1.16 -1.51; Ru 1.88 1.60 -1.51; Ru 0.08 -2.78 -0.76; Ru -0.52 2.73 -0.76; Ru 0.53 0.06 -3.18; Ru -1.77 1.16 -2.41; Ru -1.48 -1.51 -2.41"}}, {"site_under_the_outermost_atoms_Å": 2.3, "the_guest_lies": "in the site", "formation_energy_eV": {"rev-vdW-DF2": -0.76, "RPBE": -0.62, "BEEF-vdW": -0.82, "r²SCAN+rVV10": -0.81, "range": "0.20 eV, 27% of their mean size", "signs": "agree"}, "energy_over_that_at_3.9_Å_eV": {"rev-vdW-DF2": -0.21, "RPBE": -0.18, "BEEF-vdW": -0.22, "r²SCAN+rVV10": -0.25, "range": "0.07 eV, 33% of their mean size", "signs": "agree"}, "in_rev-vdW-DF2": {"move_off_the_site_Å": 0.03, "height_over_the_clean_face's_outermost_atoms_Å": -2.27, "nearest_neighbours_Å": {"Ru": [2.58, 2.58, 2.63, 2.7, 2.7, 2.75, 2.76, 2.76, 2.76, 2.77, 2.8, 2.8]}, "bader_charge_e": 1.35, "largest_move_of_a_film_atom_Å": 0.14, "it_and_its_neighbours_Å": "Sc 0.00 0.00 -2.27; Ru 0.15 -1.39 -0.11; Ru -0.16 1.39 -0.11; Ru 2.20 0.24 -0.85; Ru -1.32 -1.53 -4.07; Ru -1.62 1.21 -4.07; Ru 0.76 0.08 -4.92; Ru -0.26 2.75 -2.28; Ru 0.33 -2.74 -2.28; Ru 2.10 1.61 -3.08; Ru 2.39 -1.13 -3.08; Ru -2.08 -1.63 -1.35; Ru -2.38 1.15 -1.35"}}, {"site_under_the_outermost_atoms_Å": 3.9, "the_guest_lies": "in the site", "formation_energy_eV": {"rev-vdW-DF2": -0.55, "RPBE": -0.44, "BEEF-vdW": -0.61, "r²SCAN+rVV10": -0.56, "range": "0.17 eV, 31% of their mean size", "signs": "agree"}, "in_rev-vdW-DF2": {"move_off_the_site_Å": 0.07, "height_over_the_clean_face's_outermost_atoms_Å": -3.82, "nearest_neighbours_Å": {"Ru": [2.67, 2.74, 2.74, 2.74, 2.74, 2.75, 2.75, 2.76, 2.76, 2.76, 2.76, 2.77]}, "bader_charge_e": 1.36, "largest_move_of_a_film_atom_Å": 0.14, "it_and_its_neighbours_Å": "Sc 0.00 0.00 -3.82; Ru 2.22 0.24 -2.35; Ru -0.19 1.35 -1.44; Ru -1.66 1.19 -5.65; Ru -1.36 -1.52 -5.65; Ru 0.10 -1.37 -1.44; Ru -2.41 1.11 -3.08; Ru -2.12 -1.60 -3.08; Ru 2.06 1.61 -4.69; Ru 0.26 -2.75 -3.86; Ru -0.34 2.74 -3.86; Ru 2.36 -1.13 -4.69; Ru 0.71 0.08 -6.49"}}], "run_times": ["rev-vdW-DF2 single points on a crystal at several volumes in VASP, 2 runs (2 atoms): 370 to 442 s each on 16 vCPUs (AMD EPYC).", "RPBE single points on a crystal at several volumes in VASP, 2 runs (2 atoms): 45 to 56 s each on 16 vCPUs (AMD EPYC).", "BEEF-vdW single points on a crystal at several volumes in VASP, 2 runs (2 atoms): 384 to 589 s each on 16 vCPUs (AMD EPYC).", "r²SCAN+rVV10 single points on a crystal at several volumes in VASP, 2 runs (2 atoms): 132 to 231 s each on 16 vCPUs (AMD EPYC).", "a search with the learned potential PET-MAD, 5 runs (78 atoms): 61 to 99 s each on 16 vCPUs (AMD EPYC).", "rev-vdW-DF2 relaxation of a slab in VASP, with the learned potential PET-MAD choosing the steps, 6 runs (78 atoms): 1,738 to 2,507 s each on 16 vCPUs (AMD EPYC, Intel Xeon).", "rev-vdW-DF2 single point on a slab in VASP, with Bader's charges by critic2, 5 runs (78 atoms): 1,188 to 2,230 s each on 16 vCPUs (AMD EPYC, Intel Xeon).", "RPBE, BEEF-vdW and r²SCAN+rVV10 single points on a slab in VASP, 5 runs (78 atoms): 6,206 to 9,181 s each on 16 vCPUs (AMD EPYC).", "rev-vdW-DF2 test for spin in VASP, 5 runs (78 atoms): 2,540 to 5,082 s each on 16 vCPUs (AMD EPYC, Intel Xeon)."]}